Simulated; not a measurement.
{"formula": "Sr3Pt4Sb4", "space_group": "Immm", "property": "relaxed structure and formation energy", "method": {"name": "r²SCAN+rVV10", "program": "our DFT code"}, "notes": ["A learned potential took the relaxation's first steps, and DFT finished it. No distortion of lower symmetry was looked for, except any that an order of spins or orbitals brings, so the crystal may be unstable against one.", "The values with spin–orbit coupling rest on a further run, with no atom moved. All the others leave it out. In our tests on six compounds, our DFT code and VASP differed by 0.01 eV per atom on average in the coupling's effect on the formation energy.", "The hull is built from a list of measured and predicted phases of these elements, in the same method. Most of those were relaxed by a learned potential and then loosely by DFT, which in a few left the potential's cell as it was.", "In our tests the cohesive energies of 22 transition metals missed by 0.4 eV per atom on average, and a compound carries its elements' errors in proportion.", "The states at the Fermi level are averaged over about 0.1 eV.", "A label such as Sr1 counts that element's sites, in the structure's order.", "The formation energy is relative to fcc Sr (ferromagnetic in r²SCAN+rVV10, unlike the real metal; the moments lower that metal by about 8 meV per Sr atom), fcc Pt and rhombohedral Sb.", "Our list of phases has no other structure of this formula, so none was compared."], "values": {"formation_energy_eV_per_atom": -0.894, "energy_above_hull_meV_per_atom": 67, "cohesive_energy_eV_per_atom": 4.67, "band_gap_eV": 0.0, "states_at_fermi_level_per_eV_per_atom": 0.28, "unenhanced_sommerfeld_coefficient_mJ_per_K2_per_mol_of_atoms": 0.67, "density_g_per_cm3": 9.08, "volume_Å3_per_atom": 25.43, "magnetic_order": "none", "formation_energy_with_spin_orbit_eV_per_atom": -0.865, "band_gap_with_spin_orbit_eV": 0.0, "states_at_fermi_level_with_spin_orbit_per_eV_per_atom": 0.33, "dimensions_of_bonding": 3, "is_polar": false, "nearest_neighbours_Å": {"Pt–Sb": 2.59, "Sr–Pt": 3.3, "Sr–Sb": 3.39}, "neighbours": {"Sr1": "4 Sb at 3.39 Å and 8 Pt at 3.57 Å", "Sr2": "6 Pt (2 at 3.30 and 4 at 3.60 Å) and 8 Sb (4 at 3.52 and 4 at 3.60 Å)", "Pt1": "2 Sb at 2.59 Å, 1 Pt at 2.70 Å and 6 Sr (2 at 3.30 and 4 at 3.57 Å)", "Pt2": "5 Sb (1 at 2.65 and 4 at 2.68 Å) and 4 Sr at 3.60 Å", "Sb1": "4 Pt at 2.68 Å, 4 Sb at 3.30 Å and 4 Sr at 3.60 Å", "Sb2": "3 Pt (2 at 2.59 and 1 at 2.65 Å) and 6 Sr (2 at 3.39 and 4 at 3.52 Å)"}, "lowest_mixture_of_other_formulas": [{"formula": "SrPtSb", "space_group": "I4_1md", "share_of_atoms": 0.545, "formation_energy_eV_per_atom": -1.065, "structure_is_from": "Alexandria"}, {"formula": "SrPt2Sb2", "space_group": "P4/nmm", "share_of_atoms": 0.455, "formation_energy_eV_per_atom": -0.836, "structure_is_by_analogy": true}], "energy_above_that_mixture_meV_per_atom": 67}, "structure": {"cell": {"a": 4.667, "b": 4.672, "c": 25.662}, "sites": [["Sr", "2a", 0, 0, 0], ["Sr", "4j", 0.5, 0, 0.3566], ["Pt", "4i", 0, 0, 0.4475], ["Pt", "4j", 0.5, 0, 0.1989], ["Sb", "4i", 0, 0, 0.25], ["Sb", "4j", 0.5, 0, 0.0957]], "relaxed_in": "r²SCAN+rVV10", "before_relaxation": {"source": "a calculated one from the Alexandria database", "space_group": "Immm", "cell": {"a": 4.7, "b": 4.711, "c": 26.134}, "sites": [["Sr", "2a", 0, 0, 0], ["Sr", "4j", 0.5, 0, 0.3576], ["Pt", "4i", 0, 0, 0.4481], ["Pt", "4j", 0.5, 0, 0.1976], ["Sb", "4i", 0, 0, 0.2502], ["Sb", "4j", 0.5, 0, 0.0957]]}}, "notes_on_the_results": {"notes": ["No lower state came from starting with parallel spins.", "Its electrons could fill whole bands, but these overlap the next by at least 1.53 eV."], "on_the_method": {"known_error": "On compounds with a large volume per atom in our tests, it missed measured formation enthalpies by 0.06 eV per atom and volumes by 1.7% on average. Its competing phases and elements may have used any of our builds. Put on one zero, their energies agreed within 0.13 meV per atom in nine of ten, but about one magnetic run in fifty ended in another state."}}, "run_times": {"relaxation_and_ground_state": ["The learned potential PET-MAD, first guess at the structure, which DFT may not use (11 atoms): 14 s on 4 vCPUs (AMD EPYC).", "Our DFT code, r²SCAN+rVV10 single point, 2 runs (11 atoms): 16 s (120 k-points, light settings) and 20 s (35 k-points, spin-polarised) on 4 vCPUs (Intel Xeon).", "Our DFT code, r²SCAN+rVV10 single point, 3 runs (11 atoms): from 10 s (120 k-points, spin-polarised, light settings) to 15 s (324 k-points) on 16 vCPUs (Intel Xeon), summing to 35 s.", "Our DFT code, r²SCAN+rVV10 relaxation (11 atoms, 128 k-points, 5 steps): 12 s on 16 vCPUs (Intel Xeon).", "Our DFT code, r²SCAN+rVV10 single point with band energies (11 atoms, 200 k-points, bands at 147 k-points): 35 s on 16 vCPUs (Intel Xeon).", "Our DFT code, r²SCAN+rVV10 single point with density of states (11 atoms, 72 k-points, 576-point k-mesh for the density of states): 13 s on 16 vCPUs (Intel Xeon).", "Our DFT code, r²SCAN+rVV10+SOC single point with density of states (11 atoms, 72 k-points, 576-point k-mesh for the density of states): 66 s on 16 vCPUs (Intel Xeon).", "Together these used 46 vCPU-minutes."]}}